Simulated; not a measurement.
{"guest": "O", "face": "Cu(100)", "about": "O in place of Cu, from the face inwards. That bears on whether it gathers at the face of a growing film of Cu, or is buried in it.", "method": "Plane-wave PAW DFT in VASP 6.6.1, with its usual datasets at 450 eV. rev-vdW-DF2 made the structures, from the proposals of the learned potential PET-MAD. RPBE, BEEF-vdW and r²SCAN+rVV10 are single points on those, with all lengths scaled to each one's own lattice. The face is an ideal one, in a small cell with no other defect, and energies are electronic unless they say otherwise. The slab is Cu63, 10.8 Å thick with its lowest 18 atoms held, in a cell of 0.59 nm² by 24.3 Å. Its k-mesh is 3×3 for structures and 7×7 for energies, which are extrapolated from a Gaussian smearing of 0.2 eV, and have a dipole correction. The slab's runs have no spin, and each state was tested for a magnet from one start in rev-vdW-DF2. Against rev-vdW-DF2's, lengths are +2.0% in RPBE, +1.6% in BEEF-vdW, -1.0% in r²SCAN+rVV10. The guest is counted from H2O less H2, in the gas, and the atom that it replaces from solid Cu.", "search": "One Cu atom was replaced in each of 4 of its planes. At each site, PET-MAD relaxed 32 starts up to 1.5 Å off the site, and DFT the lowest one or two that stayed within 2.4 Å of it and left the other atoms on theirs. Any structure in which whole planes of the film had slid was set aside, even if lower, since these values are for the unfaulted film. The guest may be lower between the atoms, on top of the face, or where a neighbour has filled the site, none of which is sought here, and nor is any barrier.", "known_errors": ["Our check against measurements, mostly quoted ones, had only lone atoms in pure metals, with no halogen and only two on a lattice site. It added the interstitials' zero-point energies. For the deepest H's energy against the enthalpy of solution in the bulk, in 14 cases (H), rev-vdW-DF2 was off by a mean 0.11 eV (24% of their mean size), and by 21% in the changes between them, which met our mark. The first figure is 42% in RPBE, 52% in BEEF-vdW and 23% in r²SCAN+rVV10. For the face's state against the deepest, beside the enthalpy of segregation, in 15 cases (C, S, Si and H), rev-vdW-DF2 was off by a mean 0.29 eV (23% of their mean size), and by 56% in the changes between them, which missed our mark. The first figure is 25% in RPBE, 25% in BEEF-vdW and 30% in r²SCAN+rVV10. Those on a lattice site were off by 0.70 eV (50%) and 0.75 eV (79%), against measurements that we had marked beforehand as weak.", "In random samples, the differences between a case's states and tops moved by a mean 0.01 eV (1% of their mean size) and at most 0.10 eV, in 174 cases, with two more k-points each way in rev-vdW-DF2. Lone atoms' formation energies then moved by a mean 0.01 eV (1% of their mean size) and at most 0.14 eV, in 171 cases. The Bader charges' grid wasn't tested.", "Our DFT code, a second code with its own datasets, differed on the energies between states and tops by a mean 0.02 eV (1% of their mean size) and at most 0.14 eV, in 122 cases, and in r²SCAN+rVV10 by a mean 0.02 eV (1% of their mean size) and at most 0.15 eV, in 122 cases. It didn't repeat the formation energies.", "On lattice sites, a larger slab moved those differences in rev-vdW-DF2 by a mean 0.11 eV (13% of their mean size) and at most 0.53 eV, in 18 cases, and the formation energies by a mean 0.09 eV (5% of their mean size) and at most 0.59 eV, in 20 cases.", "Between the atoms, a larger slab moved those differences in rev-vdW-DF2 by a mean 0.08 eV (4% of their mean size) and at most 0.37 eV, in 9 cases, and the formation energies by a mean 0.05 eV (4% of their mean size) and at most 0.20 eV, in 9 cases.", "With three times the starts, on the same potential, 1 of 119 states and 1 of 15 tops were new or over 0.05 eV lower."], "sites": [{"site_under_the_outermost_atoms_Å": 0.0, "the_guest_lies": "beside or over the vacancy, rather than in it", "formation_energy_eV": {"rev-vdW-DF2": 0.83, "RPBE": 1.14, "BEEF-vdW": 0.94, "r²SCAN+rVV10": 0.78, "range": "0.36 eV, 39% of their mean size", "signs": "agree"}, "energy_over_that_at_5.4_Å_eV": {"rev-vdW-DF2": -1.72, "RPBE": -1.77, "BEEF-vdW": -1.63, "r²SCAN+rVV10": -1.89, "range": "0.26 eV, 15% of their mean size", "signs": "agree"}, "in_rev-vdW-DF2": {"move_off_the_site_Å": 2.19, "height_over_the_clean_face's_outermost_atoms_Å": 0.81, "nearest_neighbours_Å": {"Cu": [1.89, 1.9, 1.9]}, "bader_charge_e": -0.96, "largest_move_of_a_film_atom_Å": 0.2, "it_and_its_neighbours_Å": "O 0.00 0.00 0.81; Cu -1.24 -1.24 0.09; Cu 1.42 -1.03 0.07; Cu -1.03 1.42 0.07"}}, {"site_under_the_outermost_atoms_Å": 1.8, "the_guest_lies": "beside or over the vacancy, rather than in it", "formation_energy_eV": {"rev-vdW-DF2": 2.5, "RPBE": 2.88, "BEEF-vdW": 2.51, "r²SCAN+rVV10": 2.62, "range": "0.38 eV, 14% of their mean size", "signs": "agree"}, "energy_over_that_at_5.4_Å_eV": {"rev-vdW-DF2": -0.05, "RPBE": -0.02, "BEEF-vdW": -0.06, "r²SCAN+rVV10": -0.05, "range": "0.04 eV, of values near zero", "signs": "too near zero to tell"}, "in_rev-vdW-DF2": {"move_off_the_site_Å": 0.91, "height_over_the_clean_face's_outermost_atoms_Å": -2.67, "nearest_neighbours_Å": {"Cu": [2.02, 2.02, 2.04, 2.05]}, "bader_charge_e": -0.97, "largest_move_of_a_film_atom_Å": 0.23, "it_and_its_neighbours_Å": "O 0.00 0.00 -2.67; Cu -1.28 1.30 -3.53; Cu 1.30 -1.29 -3.53; Cu -1.30 -1.31 -3.54; Cu 1.32 1.31 -3.53"}}, {"site_under_the_outermost_atoms_Å": 3.6, "the_guest_lies": "beside or over the vacancy, rather than in it", "formation_energy_eV": {"rev-vdW-DF2": 2.61, "RPBE": 2.97, "BEEF-vdW": 2.64, "r²SCAN+rVV10": 2.73, "range": "0.36 eV, 13% of their mean size", "signs": "agree"}, "energy_over_that_at_5.4_Å_eV": {"rev-vdW-DF2": 0.06, "RPBE": 0.07, "BEEF-vdW": 0.07, "r²SCAN+rVV10": 0.06, "range": "0.01 eV, of values near zero", "signs": "agree"}, "in_rev-vdW-DF2": {"move_off_the_site_Å": 0.89, "height_over_the_clean_face's_outermost_atoms_Å": -4.44, "nearest_neighbours_Å": {"Cu": [2.04, 2.05, 2.05, 2.05]}, "bader_charge_e": -0.96, "largest_move_of_a_film_atom_Å": 0.05, "it_and_its_neighbours_Å": "O 0.00 0.00 -4.44; Cu -1.30 -1.30 -5.34; Cu 1.30 -1.30 -5.34; Cu -1.30 1.30 -5.34; Cu 1.30 1.30 -5.34"}}, {"site_under_the_outermost_atoms_Å": 5.4, "the_guest_lies": "beside or over the vacancy, rather than in it", "formation_energy_eV": {"rev-vdW-DF2": 2.55, "RPBE": 2.9, "BEEF-vdW": 2.57, "r²SCAN+rVV10": 2.67, "range": "0.35 eV, 13% of their mean size", "signs": "agree"}, "in_rev-vdW-DF2": {"move_off_the_site_Å": 0.94, "height_over_the_clean_face's_outermost_atoms_Å": -4.42, "nearest_neighbours_Å": {"Cu": [2.04, 2.04, 2.04, 2.04]}, "bader_charge_e": -0.97, "largest_move_of_a_film_atom_Å": 0.09, "it_and_its_neighbours_Å": "O 0.00 0.00 -4.42; Cu -1.30 -1.30 -3.54; Cu -1.30 1.30 -3.54; Cu 1.30 -1.30 -3.54; Cu 1.30 1.30 -3.54"}}], "doubts": ["Some of these results are doubtful; see the notes after them."], "notes_on_the_results": {"doubts": ["The state at 1.8 Å isn't the lowest that was found. A structure with the guest over 2.4 Å from the site lies 1.61 eV lower, in rev-vdW-DF2 on the structures' mesh, and such structures weren't sought for themselves."]}, "run_times": ["rev-vdW-DF2 single points on a crystal at several volumes in VASP (1 atoms): 406 s on 16 vCPUs (AMD EPYC).", "RPBE single points on a crystal at several volumes in VASP (1 atoms): 24 s on 16 vCPUs (AMD EPYC).", "BEEF-vdW single points on a crystal at several volumes in VASP (1 atoms): 333 s on 16 vCPUs (AMD EPYC).", "r²SCAN+rVV10 single points on a crystal at several volumes in VASP (1 atoms): 81 s on 16 vCPUs (AMD EPYC).", "a search with the learned potential PET-MAD, 5 runs (63 atoms): 60 to 112 s each on 16 vCPUs (AMD EPYC).", "rev-vdW-DF2 relaxation of a slab in VASP, with the learned potential PET-MAD choosing the steps, 9 runs (63 atoms): 542 to 1,915 s each on 16 vCPUs (AMD EPYC, Intel Xeon).", "rev-vdW-DF2 single point on a slab in VASP, with Bader's charges by critic2, 7 runs (63 atoms): 862 to 1,865 s each on 16 vCPUs (AMD EPYC, Intel Xeon).", "RPBE, BEEF-vdW and r²SCAN+rVV10 single points on a slab in VASP, 5 runs (63 atoms): 5,183 to 10,602 s each on 16 vCPUs (AMD EPYC, Intel Xeon).", "rev-vdW-DF2 test for spin in VASP, 5 runs (63 atoms): 842 to 3,224 s each on 16 vCPUs (AMD EPYC, Intel Xeon).", "rev-vdW-DF2 relaxation of a molecule, and its single points in four functionals, in VASP, 2 runs (2 to 3 atoms): 132 to 209 s each on 16 vCPUs (AMD EPYC)."]}